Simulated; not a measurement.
{"formula": "La2Ni3", "space_group": "Cmce", "property": "phonon spectrum", "method": {"name": "harmonic phonons by finite displacements in r²SCAN", "program": "Our DFT code for the forces and phonopy 4.13 for the interpolation, with our own scripts for the force constants and sums", "known_error": "In our tests of r²SCAN, 11 of 136 crystals with a measured structure had an imaginary mode, and in 7 crystals whose lowest mode was at 20i to 73i cm⁻¹, VASP's lay within 9 cm⁻¹ of it."}, "notes": ["The electrons are smeared by 0.15 eV, which weakens any anomaly that comes from the Fermi surface.", "The zone's boundary is listed only where a wave doubles the cell.", "The k-points can move a metal's low modes far: in our tests a denser mesh raised one by half in one metal, and made a large imaginary one real in another.", "A negative frequency is an imaginary one.", "Wavevectors q are in the reciprocal axes of the conventional cell. After ≡ comes the shortest equivalent one."], "caution": "Some of these results are doubtful; see the notes after them.", "values": {"has_imaginary_modes": null, "highest_frequency_cm-1": 232, "optical_frequencies_at_gamma_cm-1": [52, 63, 66, 70, 71, 73, 82, 84, 95, 96, 103, 104, 105, 108, 111, 116, 124, 130, 140, 150, 152, 155, 180, 184, 189, 212, 232], "frequencies_at_zone_boundary_cm-1": {"q = (1, 0, 0) ≡ (0, 1, 0)": [8, 36, 37, 39, 58, 68, 69, 73, 75, 77, 90, 91, 97, 101, 106, 109, 113, 118, 121, 121, 124, 135, 150, 155, 156, 176, 185, 193, 207, 231], "q = (0, 0, 1/2)": [27, 27, 41, 41, 65, 65, 75, 75, 86, 86, 92, 92, 92, 92, 109, 109, 112, 112, 117, 117, 129, 129, 139, 139, 175, 175, 187, 187, 226, 226], "q = (1/2, 1/2, 1/2)": [29, 29, 42, 42, 63, 63, 65, 65, 80, 80, 92, 92, 108, 108, 112, 112, 123, 123, 123, 123, 141, 141, 156, 156, 167, 167, 179, 179, 212, 212], "q = (1/2, 1/2, 0)": [31, 31, 41, 41, 69, 69, 80, 80, 87, 87, 94, 94, 102, 102, 105, 105, 111, 111, 120, 120, 140, 140, 160, 160, 163, 163, 188, 188, 210, 210], "q = (1, 0, 1/2) ≡ (0, 1, 1/2)": [41, 41, 43, 43, 60, 60, 72, 72, 75, 75, 97, 97, 104, 104, 110, 110, 112, 112, 119, 119, 131, 131, 137, 137, 178, 178, 184, 184, 223, 223]}, "dispersion_cm-1": {"(ζ, 0, 0)": {"ζ = 0": [0, 0, 0, 52, 63, 66, 70, 71, 73, 82, 84, 95, 96, 103, 104, 105, 108, 111, 116, 124, 130, 140, 150, 152, 155, 180, 184, 189, 212, 232], "ζ = 1/12*": [-2, 11, 21, 52, 56, 67, 73, 74, 76, 82, 85, 92, 99, 102, 103, 107, 109, 112, 115, 124, 129, 140, 145, 151, 159, 180, 184, 190, 211, 232], "ζ = 1/2*": [30, 35, 36, 40, 67, 68, 74, 85, 87, 93, 94, 95, 95, 98, 105, 107, 109, 112, 121, 125, 137, 143, 159, 160, 161, 166, 187, 188, 209, 209], "ζ = 1": [8, 36, 37, 39, 58, 68, 69, 73, 75, 77, 90, 91, 97, 101, 106, 109, 113, 118, 121, 121, 124, 135, 150, 155, 156, 176, 185, 193, 207, 231]}, "(0, ζ, 0)": {"ζ = 0": [0, 0, 0, 52, 63, 66, 70, 71, 73, 82, 84, 95, 96, 103, 104, 105, 108, 111, 116, 124, 130, 140, 150, 152, 155, 180, 184, 189, 212, 232], "ζ = 1/2": [-9, 21, 46, 53, 55, 63, 72, 73, 75, 78, 78, 92, 97, 97, 107, 109, 111, 114, 120, 123, 126, 137, 150, 154, 155, 179, 185, 190, 209, 232], "ζ = 1": [8, 36, 37, 39, 58, 68, 69, 73, 75, 77, 90, 91, 97, 101, 106, 109, 113, 118, 121, 121, 124, 135, 150, 155, 156, 176, 185, 193, 207, 231]}, "(0, 0, ζ)": {"ζ = 0": [0, 0, 0, 52, 63, 66, 70, 71, 73, 82, 84, 95, 96, 103, 104, 105, 108, 111, 116, 124, 130, 140, 150, 152, 155, 180, 184, 189, 212, 232], "ζ = 1/4*": [12, 22, 35, 45, 57, 68, 69, 73, 81, 86, 91, 93, 96, 98, 101, 110, 110, 111, 115, 124, 127, 139, 141, 144, 165, 182, 183, 189, 217, 231], "ζ = 1/2": [27, 27, 41, 41, 65, 65, 75, 75, 86, 86, 92, 92, 92, 92, 109, 109, 112, 112, 117, 117, 129, 129, 139, 139, 175, 175, 187, 187, 226, 226]}}, "density_of_states": {"bin_width_cm-1": 20, "percent_of_modes": [1, 7, 7, 11, 15, 20, 12, 6, 6, 7, 4, 2], "percent_imaginary": "<0.1"}, "mean_frequency_cm-1": null, "zero_point_energy_meV_per_atom": null, "vibrational_entropy_J_per_K_mol_atoms": null, "isochoric_heat_capacity_J_per_K_mol_atoms": null}, "structure": {"cell": {"a": 4.96, "b": 9.621, "c": 7.943}, "sites": [["La", "8f", 0, 0.1539, 0.4052], ["Ni", "4a", 0, 0, 0], ["Ni", "8e", 0.25, 0.4113, 0.25]], "relaxed_in": "r²SCAN", "starting_structure": "a measured one from the Crystallography Open Database"}, "ground_state": {"method": "r²SCAN", "program": "our DFT code", "energy_above_hull_meV_per_atom": 3, "magnetic_order": "none"}, "notes_on_the_results": {"notes": ["The force constants are from frozen waves at 12 distinct wavevectors, on a superlattice that is at least 15 Å across. The softest waves were calculated again with more k-points. One more wave was calculated, where the interpolation was imaginary.", "It isn't settled whether any mode is imaginary. The lowest calculated mode is 9i cm⁻¹ at q = (0, 1/2, 0). That mode's stiffness is within the calculation's noise of zero. It has 69% of its kinetic energy on La and 31% on Ni, and moves the atoms mostly along a. La moves furthest.", "The sums over the modes don't count as values, since they need every mode to be real, which is in doubt. With every imaginary mode taken as a real one of the same size, the sums over the zone give a mean frequency of 112 cm⁻¹, a zero-point energy of 20.9 meV per atom, and at 298 K an entropy of 43.8 and a heat capacity of 24.2 J/(K·mol of atoms).", "The dispersion's lines are in the reciprocal axes of the conventional cell, and run from Γ up to the wave that doubles the primitive cell. A point with * is interpolated, which is least sure for the lowest branches, and can make a real mode imaginary. A mode with * that lies below the lowest calculated one may be the interpolation's own error. Here the interpolation may well make the lowest modes too soft."]}, "run_times": {"this_property": ["Our DFT code, r²SCAN single point, 2 runs (10 atoms): 31 s (576 k-points) and 37 s (480 k-points) on 4 vCPUs (AMD EPYC).", "Our DFT code, r²SCAN single point, 93 runs: from 31 s (10 atoms, 576 k-points) to 17 min (60 atoms, 96 k-points) on 16 vCPUs, summing to 6.3 h.", "phonopy, phonon spectrum and thermal properties from given force constants (10 atoms): 2 s on 4 vCPUs (AMD EPYC).", "phonopy, phonon density of states from given force constants (10 atoms): 2 s on 4 vCPUs (AMD EPYC).", "phonopy, phonon dispersion from given force constants (10 atoms): 2 s on 4 vCPUs (AMD EPYC).", "Together these used 101 vCPU-hours."]}}